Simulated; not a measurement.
{"formula": "RbPaCl5", "space_group": "C2/c", "property": "band gap", "method": {"name": "HSE06, without phonons or spin–orbit coupling", "program": "dft", "known_error": "We have no test on such magnets, and in our tests on four magnetic dioxides of actinides HSE06 missed the measured gap by 0.3 eV on average."}, "notes": ["Spin–orbit coupling, which is left out, splits a partly filled f shell, and may change this gap markedly.", "Coordinates of k are in the reciprocal axes of the conventional cell.", "The remaining notes are on the crystal's structure and ground state.", "Few compounds of Pa have been made, so a missing competing phase is likelier than usual.", "A partly filled 5f shell has several states in r²SCAN, and a calculation can end in one that is up to 0.1 eV per atom above the lowest, with another gap and another ranking of the magnetic orders.", "r²SCAN puts the filled 5f levels of protactinium too high and the empty ones too low, so the real gap may be much wider than r²SCAN's, as it was by 1.5 to 2 eV in our tests of three dioxides.", "r²SCAN+rVV10 can choose the wrong magnetic order, or give one to a crystal that really has none."], "caution": "The crystal's structure or ground state is in some doubt; see the notes after the results.", "values": {"band_gap_eV": 3.29, "gap_type": "direct", "valence_top_at": "zone-boundary point k = (1, 0, −0.5)", "conduction_bottom_at": "zone-boundary point k = (1, 0, −0.5)", "least_direct_gap_eV": 3.29, "band_gap_with_spin_orbit_eV": null}, "structure": {"cell": {"a": 11.662, "b": 7.451, "c": 11.1, "beta": 114.2}, "sites": [["Rb", "4e", 0, 0.5025, 0.25], ["Pa", "4a", 0, 0, 0], ["Cl", "4e", 0, 0.0364, 0.25], ["Cl", "8f", 0.1185, 0.3064, 1.0396], ["Cl", "8f", 0.2055, 0.1783, 0.6205]], "relaxed_in": "r²SCAN+rVV10", "starting_structure": "a calculated one from the Alexandria database"}, "ground_state": {"method": "r²SCAN+rVV10", "program": "dft", "energy_above_hull_meV_per_atom": 59, "band_gap_eV": 1.14, "band_gap_with_spin_orbit_eV": 0.89, "magnetic_order": "antiferromagnetic", "kind_of_order_is_decided_in_this_method": false}, "notes_on_the_results": {"notes": ["The valence bands are as high at the zone-boundary point k = (0.5, 0.5, 0), to within 0.01 eV.", "HSE06 with spin–orbit coupling isn't set up here for magnets. The change that the coupling makes in r²SCAN+rVV10 would leave a gap of 3.05 eV, but what it does to this partly filled shell there needn't hold in HSE06.", "The remaining notes are on the crystal's structure and ground state.", "The crystal's relaxation moved far from the starting structure.", "The ground state's moments on protactinium are the spins alone, without the orbital moments that spin–orbit coupling brings. The real moments on protactinium, and their order, may be quite different, or they may vanish.", "The magnetic order is undecided, since the lowest states are too close to rank with confidence.", "The gap depends on the order: in r²SCAN+rVV10 and on the same k-points, another state, with a net moment of 1.0 μB per formula unit, has a gap that is 0.14 eV narrower."]}, "run_times": {"this_property": ["HSE06 single point with band energies, 2 runs (14 atoms, 18 k-points, spin-polarised): 5.5 min (bands at 5 k-points) and 6.3 min (bands at 8 k-points) on 16 vCPUs (Intel Xeon).", "PBEsol+U single point, 2 runs (14 atoms, 9 k-points, spin-polarised): 23 to 37 s each on 4 vCPUs (Intel Xeon).", "PBEsol+U search for the lowest filling of the orbitals (14 atoms, 9 k-points, spin-polarised, light settings): 58 s on 4 vCPUs (Intel Xeon).", "Together these used 3.3 vCPU-hours."]}}